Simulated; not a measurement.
{"formula": "C7H7BN2O", "space_group": "P2_1/c", "property": "spin–orbit splittings at the band edges", "method": {"name": "r²SCAN with spin–orbit coupling", "program": "dft", "known_error": "In our tests on 11 semiconductors with no atom heavier than tellurium, r²SCAN's split-off energies were typically 5% under the measured ones (in Carrier and Wei, arXiv:cond-mat/0403409), while its gaps are usually too narrow, and its spin splittings have had only one test against measurement (Sakano et al., arXiv:1205.3005)."}, "notes": ["The bands, and so the gap, were made self-consistent with spin–orbit coupling, with no atom moved.", "The crystal has an inversion, which with time reversal keeps every level twofold, so no band's spins are split.", "Coordinates of k are in the reciprocal axes of the conventional cell.", "The remaining notes are on the crystal's structure and ground state.", "In a crystal of molecules, the gap in r²SCAN+rVV10 was typically 35 to 45% narrower than by G₀W₀ in our tests."], "values": {"r²SCAN_gap_without_the_coupling_eV": 3.05, "r²SCAN_gap_with_the_coupling_eV": 3.05, "valence_top_at": "Γ", "conduction_bottom_at": "near k = (0.24, 0, −0.54)", "valence_spin_splitting_meV": 0, "valence_spin_splitting_coefficient_α_eV_Å": 0, "conduction_spin_splitting_meV": 0, "conduction_spin_splitting_coefficient_α_eV_Å": 0}, "structure": {"cell": {"a": 7.396, "b": 7.226, "c": 12.182, "beta": 96.57}, "sites": [["C", "4e", 0.0956, 0.2013, 0.4105], ["C", "4e", 0.1082, 0.1878, 0.8175], ["C", "4e", 0.1628, 0.2356, 0.0139], ["C", "4e", 0.1951, 0.0181, 0.828], ["C", "4e", 0.2421, 0.059, 0.0261], ["C", "4e", 0.263, 0.5506, 0.4323], ["C", "4e", 0.3017, 0.5125, 0.6339], ["H", "4e", 0.0339, 0.0653, 0.4009], ["H", "4e", 0.0495, 0.2372, 0.7372], ["H", "4e", 0.1573, 0.1783, 0.5863], ["H", "4e", 0.2108, 0.5636, 0.2549], ["H", "4e", 0.2864, 0.0711, 0.2064], ["H", "4e", 0.4, 0.683, 0.8003], ["H", "4e", 0.4629, 0.5935, 0.094], ["B", "4e", 0.36, 0.7377, 0.4545], ["O", "4e", 0.4122, 0.6406, 0.8783], ["N", "4e", 0.3723, 0.6749, 0.6548], ["N", "4e", 0.3989, 0.7138, 0.0689]], "relaxed_in": "r²SCAN+rVV10", "starting_structure": "a measured one from the Crystallography Open Database"}, "ground_state": {"method": "r²SCAN+rVV10", "program": "dft", "energy_above_hull_meV_per_atom": 239, "magnetic_order": "none"}, "notes_on_the_results": {"notes": ["Without the coupling, neither edge is a threefold level that lies clear of the other bands, so no split-off energy is given.", "The remaining notes are on the crystal's structure and ground state.", "Its volume ends 8% smaller than in the measured structure from which it began. The calculation leaves out thermal and zero-point expansion."]}, "run_times": {"this_property": ["r²SCAN single point, 2 runs (72 atoms): 9 s (18 k-points) and 11 s (60 k-points) on 16 vCPUs.", "r²SCAN single point with band energies, 2 runs (72 atoms, 18 k-points): 29 s (bands at 21 k-points) and 30 s (bands at 67 k-points) on 16 vCPUs (Intel Xeon).", "r²SCAN+SOC single point with band energies (72 atoms, 18 k-points, with a search for the band edges over many further k-points): 2.3 min on 16 vCPUs (Intel Xeon).", "Together these used 58 vCPU-minutes."]}}